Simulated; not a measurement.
{"formula": "GaTaF6", "space_group": "Fm-3m", "property": "Seebeck coefficient against doping and temperature", "of": {"carriers": "electrons"}, "method": {"name": "Boltzmann equation at a constant relaxation time, on HSE06's bands with spin–orbit coupling, as our own script fitted them to its levels and r²SCAN's", "program": "The DFT code and BoltzTraP2 26.3.1", "known_error": "In our only tests with gaps over 1 eV in r²SCAN, on three oxides and TiCoSb, whose gaps reach 2.2 eV, it fell short of all 14 measured coefficients, typically by a third."}, "notes": ["BoltzTraP2 interpolated the bands from 28 k-points that symmetry leaves distinct, and misses further points near the edges by about 1 meV.", "Each mass is that of one parabolic band with as many electrons and the same conductivity or Seebeck coefficient.", "While one sign of carrier conducts, the coefficient depends on how the relaxation time changes with energy, and not on its length. The second set of values has scattering in proportion to the density of states, which in doped crystals missed measurements by more, nearly always falling short, and sometimes had the wrong sign.", "Doping only moves the Fermi level in the static crystal's bands, which is crude at 10²¹ per cm³. Phonon drag and polarons are left out, and whether the crystal can be so doped or so heated isn't calculated.", "The remaining notes are on the crystal's structure and ground state.", "The gap of a halide in r²SCAN is typically 25 to 35% too narrow, by our tests.", "With spin–orbit coupling a gap in r²SCAN is usually too narrow, so it needn't be nearer the real one than the gap without."], "caution": "Some of these results are doubtful; see the notes after them.", "structure": {"cell": {"a": 9.056}, "sites": [["Ga", "4a", 0, 0, 0], ["Ta", "4b", 0.5, 0.5, 0.5], ["F", "24e", 0.2894, 0, 0]], "relaxed_in": "r²SCAN", "starting_structure": "a calculated one, made by putting other elements into a structure from the Materials Project or the Crystallography Open Database and relaxing it with the learned potential PET-OMat"}, "values": {"net_doping_per_cm3": [1e+18, 1e+19, 1e+20, 1e+21], "seebeck_coefficient_microvolt_per_K": {"300 K": [-759, -561, -363, -167], "600 K": [-811, -613, -414, -214], "900 K": [-831, -632, -433, -232]}, "seebeck_coefficient_with_scattering_by_density_of_states_microvolt_per_K": {"300 K": [-702, -504, -306, -113], "600 K": [-778, -580, -381, -182], "900 K": [-809, -610, -412, -211]}, "conductivity_over_relaxation_time_1e18_per_ohm_m_s": {"300 K": [0.003, 0.03, 0.3, 2.5], "600 K": [0.0013, 0.013, 0.13, 1.1], "900 K": [0.00077, 0.0077, 0.077, 0.71]}, "fermi_level_above_the_conduction_band_bottom_eV": {"300 K": [-0.18, -0.12, -0.06, 0.0], "600 K": [-0.42, -0.31, -0.19, -0.06], "900 K": [-0.68, -0.5, -0.32, -0.14]}, "conductivity_mass_in_electron_masses": {"300 K": [9.3, 9.3, 9.5, 11], "600 K": [22, 22, 22, 25], "900 K": [36, 37, 37, 40]}, "seebeck_mass_in_electron_masses": {"300 K": [7.8, 7.8, 7.8, 7.2], "600 K": [5.9, 5.9, 5.8, 5.4], "900 K": [4.5, 4.5, 4.5, 4.2]}, "highest_power_factor_over_relaxation_time_1e10_W_per_m_K2_s": {"300 K": 7.2, "600 K": 5.2, "900 K": 3.8}, "doping_at_that_power_factor_per_cm3": {"300 K": 7e+20, "600 K": 1e+21, "900 K": 1e+21}, "seebeck_coefficient_at_that_power_factor_microvolt_per_K": {"300 K": -196, "600 K": -214, "900 K": -232}, "gap_of_these_bands_eV": 5.23}, "ground_state": {"method": "r²SCAN", "program": "dft", "energy_above_hull_meV_per_atom": 50, "magnetic_order": "none"}, "notes_on_the_results": {"notes": ["The electrons are so heavy that they may hop rather than move in bands, which the calculation assumes.", "The bands are r²SCAN's, corrected by a fit to HSE06's own levels at 32 k-points. Near the edges the fit misses a point that is left out of it by about 1 meV, on average.", "The bands have a gap of 5.23 eV, against a gap of 4.41 eV in r²SCAN with spin–orbit coupling.", "Within 0.3 eV of their bottom, the conduction bands have minima at L (4 valleys) and at Γ (one valley, 0.08 eV higher). Valleys with a barrier of under 15 meV between them count as one.", "The highest power factor is sought among the dopings of 10¹⁷ to 10²¹ per cm³ that give the coefficient the carriers' own sign, and leave the Fermi level within 0.5 eV of the gap. At 600 and 900 K it is still rising at one of those limits."]}, "run_times": {"this_property": ["r²SCAN+SOC single point with band energies, 2 runs (8 atoms, 4×4×4 k-mesh): 10 s (bands at 4 k-points) and 15 s (bands at 16 k-points) on 4 vCPUs (AMD EPYC).", "r²SCAN+SOC single point with band energies (8 atoms, 4×4×4 k-mesh, bands at 36 k-points): 10 s on 16 vCPUs (AMD EPYC).", "Gaussian-process model of a hybrid's correction to the bands, 3 runs: 1 s each on 4 vCPUs (AMD EPYC), summing to 3 s.", "HSE06+SOC single point with band energies (8 atoms, 3×3×3 k-mesh, bands at 28 k-points, light settings): 63 s on 16 vCPUs (AMD EPYC).", "BoltzTraP2, band interpolation and Boltzmann transport (8 atoms, 4 bands, 28 irreducible k-points): 6 s on 4 vCPUs (AMD EPYC).", "BoltzTraP2, band interpolation and search for valleys (8 atoms, 4 bands, 28 irreducible k-points): 3 s on 4 vCPUs (AMD EPYC).", "Together these used 22 vCPU-minutes."]}}